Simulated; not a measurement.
{"formula": "HoCoO3", "space_group": "Pnma", "property": "an insulator's quasiparticle gap, as photoemission measures it", "method": {"name": "G₀W₀, starting from the crystal as relaxed in r²SCAN+U (U = 2.3 eV on Co)", "program": "dft", "settings": {"start": "r²SCAN"}, "as_run": ["G₀W₀ from r²SCAN, by the DFT code, on the structure that r²SCAN+U relaxed in the DFT code, with the screening's full dependence on frequency and without spin–orbit coupling or phonons."], "by_quantity": ["band gap, least direct gap: G₀W₀ from r²SCAN"], "in_general": "One step of many-body perturbation theory corrects a starting functional's band edges for screened exchange and correlation. Excitons, phonons and spin–orbit coupling, which usually lower absorption edges, are left out. Started from r²SCAN it averaged 0.1 eV above 24 simple solids' measured gaps, and started from HSE06 0.3, scattering by 0.2. Those tests extrapolated the basis, where this calculation takes the DFT code's correction for it, and their errors needn't hold where compact d or f levels form a band edge. The DFT code calculates the quasiparticle levels. Our own scripts extrapolate them in k-points, apply the DFT code's correction for the incomplete basis, interpolate the corrections onto the crystal's denser bands, and for heavy atoms may estimate spin–orbit coupling from its effect in r²SCAN.", "caveats": ["Our PAW files hold the 4f electrons of Ho in the core, as those of a trivalent ion, so its 4f moments and levels are left out unless a method treats that shell by name."]}, "caution": "Some of these results are doubtful; see the notes after them.", "values": {"band_gap_by_G₀W₀_from_r²SCAN_in_eV": 1.78, "least_direct_gap_by_G₀W₀_from_r²SCAN_in_eV": 1.78, "excess_of_the_least_direct_gap_over_the_band_gap_by_G₀W₀_from_r²SCAN_in_eV": 0}, "structure": {"cell": {"a": 5.403, "b": 7.334, "c": 5.105}, "sites": [["Ho", "4c", 0.0714, 0.25, 0.4805], ["Co", "4a", 0, 0, 0], ["O", "4c", 0.4725, 0.25, 0.6], ["O", "8d", 0.1991, 0.5503, 0.6935]], "relaxed_in": "r²SCAN+U (U = 2.3 eV on Co)", "starting_structure": "a measured one from the Crystallography Open Database"}, "notes_on_the_results": {"notes": ["G₀W₀ from r²SCAN, by the DFT code, on the structure that r²SCAN+U relaxed in the DFT code, with the screening's full dependence on frequency and without spin–orbit coupling or phonons.", "Band gap by G₀W₀: 1.78 eV, direct, at Γ. Other k-points, in another valley or along a flat band, lie so near an edge in energy that whether the gap is direct is too close to tell. Taken at face value, the valence band is 0.01 eV lower at the zone-boundary point k = (0, 0, 0.5) than at Γ, and the conduction band is about as high at a point near k = (0, 0.33, 0) as at Γ. In r²SCAN+U the valence-band top is at the zone-boundary point k = (0.5, 0, 0.5), where G₀W₀'s band is too near its own top to tell which is higher. Here k is in the reciprocal axes of the conventional cell.", "In r²SCAN, G₀W₀'s two edge states lie 1.06 eV apart. With bare exact exchange in place of r²SCAN's exchange and correlation they would lie 15.1 eV apart, so screening takes back 13.3 eV. The quasiparticles' weights Z are 0.65 at the top and 0.66 at the bottom.", "Convergence: 32 k-points, with the screening and the empty bands cut off at 100 eV, give an unconverged 1.94 eV between the final edge states. Extrapolating the mesh, from 16 and 32 points, changes that by −0.01 eV. The DFT code's own correction for the incomplete basis, taken from two further runs on that finer mesh, one without it and one with it and with the program's own choice of bands and screening cutoff, changes those states' separation by −0.14 eV. The numerical error is about ±0.25 eV, mostly from the basis. That error's share from the basis isn't measured for this crystal, but is taken as 40% of the correction, and at least 0.25 eV.", "The compact d levels of Co converge very slowly with the basis in GW, so where they form a band edge, the gap rests on the DFT code's correction for that basis, and may be off by a few tenths of an eV. But its accuracy isn't established for Co, where the error may be larger. If the gap lies between d levels of Co, it is among the least sure in GW, and two starts can differ by over 0.5 eV. The 4f electrons of Ho are held in the core, so this is the gap between the other bands, and any 4f level inside it is missed."], "on_the_method": {"caveats": ["The compact d levels of Co converge very slowly with the basis in GW, so where they form a band edge, the gap rests on the DFT code's correction for that basis, and may be off by a few tenths of an eV. But its accuracy isn't established for Co, where the error may be larger.", "The numerical error is about ±0.25 eV, mostly from the basis. That error's share from the basis isn't measured for this crystal, but is taken as 40% of the correction, and at least 0.25 eV."], "uncertainty_of_the_calculation": {"band gap": "0.25 eV"}}}, "run_times": {"this_calculation": ["G₀W₀@r²SCAN quasiparticle energies with their ground state (20 atoms, 16 k-points, 551 bands, 100 eV screening cutoff): 30 s on 4 vCPUs (AMD EPYC).", "G₀W₀@r²SCAN quasiparticle energies with their ground state (20 atoms, 32 k-points, 551 bands, 100 eV screening cutoff): 22 s on 16 vCPUs (AMD EPYC).", "G₀W₀@r²SCAN quasiparticle energies without the basis correction, with their ground state (20 atoms, 32 k-points, 551 bands, 100 eV screening cutoff): 1.7 min on 4 vCPUs (Intel Xeon).", "G₀W₀@r²SCAN quasiparticle energies with the basis correction, with their ground state (20 atoms, 32 k-points, 388 bands, 100 eV screening cutoff): 2.3 min on 4 vCPUs (Intel Xeon).", "r²SCAN+U single point with band energies (20 atoms, 200 k-points, bands at 7 k-points): 17 s on 4 vCPUs (AMD EPYC).", "Together these used 25 vCPU-minutes."]}}